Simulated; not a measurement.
{"formula": "LaCo0.25Ru0.75Si", "space_group": "P4/nmm", "property": "random alloy", "of": {"alloy": "LaCo1-xRuxSi", "x": 0.75}, "method": {"name": "r²SCAN+rVV10 on a special quasirandom cell of 48 atoms, at 0 K and without the entropy of mixing", "program": "The DFT code, and icet 4.0 for the arrangement", "known_error": "We have no test on such alloys, and in our tests on eight alloys of two metals, the mixing energy missed the measured or fitted one by 17 meV per atom on average, and by 48 in Cu–Au."}, "notes": ["The cell's spins were started in the antiferromagnetic order that was found for LaCoSi. No other start was tried, so a lower state may exist, and a real alloy's spins may be disordered. The mixing energy is taken from each end member's own lowest state, which for LaRuSi has no moments.", "The cell holds only 4 Co atoms, so it is a rough stand-in for a random alloy.", "The distances are means over each shared site's 4 nearest atoms.", "r²SCAN puts the magnetic metals Cr, Fe and Co too low in energy beside many of their compounds, so one that has been made can seem unstable, most of all where that element is among its competing phases. In our tests, the formation energies of CoSb, Co₂P, Zr₂Co, HfCo₂, FeGe, FeSi and Cr₃Si lay about 0.1 to 0.2 eV per atom above measured ones, but those of Pt's alloys with Cr or Fe (CrPt₃, FePt, FePt₃ and Fe₃Pt) lay about as far below."], "values": {"mixing_energy_meV_per_atom": 5.4, "interaction_parameter_eV_per_shared_site": 0.086, "formation_energy_eV_per_atom": -0.783, "net_spin_moment_μB_per_atom": 0.0, "density_g_per_cm3": 6.86, "volume_Å3_per_atom": 20.78, "volume_above_vegards_law_percent": -0.4, "mean_nearest_neighbour_distances_Å": {"Co–Si": 2.36, "Ru–Si": 2.41}}, "structure": {"origin_choice": 2, "cell": {"a": 4.167, "c": 7.18}, "sites": [["La", "2c", 0.25, 0.25, 0.3165], [{"Co": 0.25, "Ru": 0.75}, "2a", 0.75, 0.25, 0], ["Si", "2c", 0.25, 0.25, 0.8352]], "relaxed_in": "r²SCAN+rVV10", "starting_structure": "one between the relaxed LaCoSi and LaRuSi, both begun in the structure of LaCoSi, which is a calculated one from the Materials Project"}, "ground_state": {"method": "r²SCAN+rVV10", "program": "dft", "energy_above_hull_meV_per_atom": 5}, "notes_on_the_results": {"notes": ["The mixing energy takes the end members on the cell's own k-points, and would be 5.2 meV per atom with them on their usual meshes. In our tests on small cells of metals, the k-points left errors of up to 4 meV per atom in the mixing energy.", "The cell ended with next to no moment.", "The structure is the supercell's average, in LaCoSi's symmetry, and the atoms lie up to 0.08 Å from its sites. A learned potential took the relaxation's first steps, and DFT finished it.", "The formation energy is relative to double hcp La, ferromagnetic fcc Co (lower in r²SCAN+rVV10 than its usual form), hcp Ru and diamond Si."]}, "run_times": {"this_property": ["r²SCAN+rVV10 single point, 14 runs: from 5 s (6 atoms, 72 k-points, spin-polarised) to 74 s (12 atoms, 400 k-points, spin-polarised) on 4 vCPUs, summing to 5.5 min.", "r²SCAN+rVV10 single point, 3 runs (spin-polarised, light settings): from 9 s (12 atoms, 250 k-points) to 35 s (24 atoms, 96 k-points) on 16 vCPUs, summing to 58 s.", "r²SCAN+rVV10 relaxation, 2 runs (spin-polarised, 5 steps): 11 s (6 atoms, 405 k-points) and 39 s (12 atoms, 400 k-points) on 16 vCPUs (Intel Xeon).", "r²SCAN+rVV10 relaxation (6 atoms, 720 k-points, spin-polarised, 5 steps): 72 s on 4 vCPUs (AMD EPYC 7R43).", "r²SCAN+rVV10 relaxation, 2 runs (12 atoms, spin-polarised, 6 steps): 5 s (245 k-points) and 5 s (200 k-points) on one H100 GPU.", "r²SCAN+rVV10 single point (6 atoms, 384 k-points, spin-polarised, light settings): 37 s on 4 vCPUs (Intel Xeon Platinum 8488C).", "r²SCAN+rVV10 single point with band energies, 3 runs (12 atoms, 400 k-points, spin-polarised): from 16 s (bands at 36 k-points) to 2.1 min (bands at 190 k-points) on 16 vCPUs, summing to 3.0 min.", "The learned potential PET-MAD, first guess at the structure, which DFT may not use (6 atoms): 10 s on 4 vCPUs (AMD EPYC).", "r²SCAN+rVV10 single point, 11 runs (6 atoms): from 5 s (384 k-points, light settings) to 15 s (384 k-points, spin-polarised, light settings) on 4 vCPUs, summing to 2.0 min.", "r²SCAN+rVV10 single point, 6 runs: from 11 s (12 atoms, 196 k-points, spin-polarised, light settings) to 3.8 min (48 atoms, 5×5×5 k-mesh) on 16 vCPUs (Intel Xeon), summing to 5.4 min.", "r²SCAN+rVV10 relaxation, 3 runs (6 atoms): from 13 s (128 k-points, 2 steps) to 17 s (294 k-points, 5 steps) on 4 vCPUs (Intel Xeon), summing to 46 s.", "r²SCAN+rVV10 relaxation, 2 runs (48 atoms, 60 k-points, spin-polarised, 5 steps): 20 to 26 min each on 16 vCPUs (Intel Xeon).", "r²SCAN+rVV10 single point with band energies (6 atoms, 384 k-points, bands at 160 k-points): 14 s on 4 vCPUs (Intel Xeon).", "The learned potential PET-OMat, relaxations of the shaken end members, with the choice of their supercell (48 atoms): 17 s on 4 vCPUs (Intel Xeon).", "icet and the learned potential PET-OMat, search for a special quasirandom structure, and its relaxation to start DFT from (48 atoms): 19 s on 4 vCPUs (Intel Xeon).", "Together these used 16 vCPU-hours and 9 s of an H100.", "Its runs, timed or not, include those on its pure end members."]}}